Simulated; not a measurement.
{"formula": "LiScO2", "space_group": "I4_1/amd", "property": "point defect", "of": {"defect": "Mg on Li's site"}, "method": {"name": "r²SCAN supercell at one k-point, searched from several starting structures in PBEsol, corrected for its size, and set against HSE06's band edges", "program": "VASP 6.6.1, with our DFT code for the band edges and the permittivity, and pydefect 0.10.1 for the correction"}, "notes": ["Charges from +1 to −1 were calculated, in a supercell of 96 atoms whose images lie 10.0 Å apart. There, at one mean-value k-point, away from Γ, VASP relaxed ten defect structures with PBEsol, and then, with r²SCAN, the best at each charge that the defect held. A relaxation stops, often at its first step in the second functional, once it is predicted to gain under 4 meV more in the first or 8 meV in the second, and that gain is counted. One that runs out of steps may have up to 50 meV left. The size correction (after Kumagai and Oba) uses a static permittivity of 17 to 35 by axis.", "The remaining notes are on the crystal's structure and ground state.", "The gap in r²SCAN is typically 20 to 30% too narrow, by our tests."], "caution": "Some of these results are doubtful; see the notes after them.", "structure": {"origin_choice": 2, "cell": {"a": 4.18, "c": 9.277}, "sites": [["Li", "4a", 0, 0.75, 0.125], ["Sc", "4b", 0, 0.25, 0.375], ["O", "8e", 0, 0.25, 0.1461]], "relaxed_in": "r²SCAN", "starting_structure": "a calculated one from the Materials Project"}, "values": {"host_band_gap_eV": 5.75, "stable_charges": [1, 0], "further_charges_may_be_stable": true, "transition_levels": [{"charges": "+1/0", "above_valence_band_eV": 5.27, "below_conduction_band_eV": 0.49, "kind": "electron localised at the defect"}], "formation_energy_with_fermi_level_at_valence_band_top_eV": {"+1": -4.33, "0": 0.94}, "formation_energy_with_fermi_level_in_mid_gap_eV": -1.45, "growth_for_these_energies": {"favours_the_defect": "most", "chemical_potentials_from_elements_at_0_K_eV": {"Mg": 0.0, "Li": -0.37}, "in_equilibrium_with": ["elemental Mg", "solid Sc₂O₃ from the Materials Project", "solid MgO from the Materials Project"]}, "unpaired_electrons": {"+1": 0, "0": 1}, "capture_of_a_carrier": {"charge_before": 0, "captures": "hole", "zero_phonon_line_eV": 5.27, "relaxation_energy_eV": 0.92, "mean_phonon_energy_meV": 66, "huang_rhys_factor": 13.8, "classical_barrier_to_nonradiative_capture_eV": 5.15, "emission_peak_if_radiative_eV": 4.35, "emission_width_at_300_K_eV": 0.63}}, "ground_state": {"method": "r²SCAN", "program": "our DFT code", "energy_above_hull_meV_per_atom": 0, "magnetic_order": "none"}, "notes_on_the_results": {"notes": ["Aligned by the mean electrostatic potential, HSE06's valence-band top lies 0.72 eV below r²SCAN's, and its conduction-band bottom 0.49 eV above r²SCAN's, whose gap is 4.55 eV with the supercell's settings. Unless it is said below, a deep level stays put while those edges move, so its depth changes by that edge's shift.", "At the level (+1/0) the electron is localised on a pair of Sc that were 3.12 Å apart. Its energy is taken from the orbital that it fills, in the distorted cell with that orbital empty, since r²SCAN would spread it out, and moves with the conduction-band bottom from r²SCAN to HSE06. It isn't known whether the defect can turn negative, since no starting structure put a second electron into the first one's distortion.", "At a charge of +1, it has 6 O at 2.05 to 2.43 Å, where Li had 6 O at 2.10 to 2.52 Å. At a charge of 0 the defect has the localised electron. It is shared by two Sc, which close from 3.12 to 2.96 Å and hold 36% and 31% of its orbital.", "At a charge of 0 the defect can capture a hole from the valence-band top, which frees 5.27 eV. The atoms then move, by 1.8 amu^½ Å in mass-weighted distance, and give 0.92 eV to phonons, so the emission peaks at 4.35 eV. Of that relaxation, 0.35 eV is the correction for the cell's size, mostly for the ions' polarisation beyond it. The motion and its forces are only those within the cell. By the forces that set off that motion, the phonons' mean energy is 66 meV, and so the Huang–Rhys factor is 14. That makes the band 0.58 eV wide at half its height in the cold, and 0.63 eV at 300 K. The two states' parabolas cross 5.2 eV up, which is the classical barrier to capture without light. Any error in HSE06's gap passes into these energies. Stiff modes rule the phonons' mean energy, so the Huang–Rhys factor is a lower bound. The hole is taken from its band's edge, though by this method it first traps itself in this crystal, by 0.43 eV, which would lower the zero-phonon line by as much. In our tests in GaN, this method's emission peaks were 0.15 to 0.9 eV too low.", "At a charge of −1 the extra electrons spread widely from each of the search's usual starting structures that settled in PBEsol, whose conduction band lies too low. So four distorted starting structures were relaxed again at a k-point where that band lies 0.10 eV higher. None gave a settled structure with those electrons localised in the gap. A DX centre isn't ruled out.", "By this method an electron also traps itself in the perfect crystal, by 0.19 eV, so no more than the rest of its depth binds it to the defect.", "O₂ is taken as no richer than at 1000 K and 1 bar, and all else is at 0 K. With the Fermi level less than 4.33 eV above the valence-band top its energy is below zero, so it would form until it had pushed the Fermi level back.", "Only the nearest neighbours are listed, so longer bonds may be left out. HSE06 often makes so wide a gap too narrow, by a few tenths of an eV or, in the widest, by over 2 eV, so levels may lie further from one edge or both than is given, and one just inside the true gap may be missed. The edges' error also passes into the formation energies of charged states, and of those with a shallow or localised carrier.", "The remaining notes are on the crystal's structure and ground state.", "Learned potentials relaxed some other structures of this formula and put them higher, and DFT didn't calculate them, so one may still be lower."], "on_the_method": {"known_error": "Twenty donors' levels were 0.15 eV from measured ones on average, but the seven deeper than 0.1 eV were 0.4 off and the worst 1.4; formation energies were 0.5 eV off for Schottky and Frenkel pairs, nearly all in halides, and a like calculation of neutral oxygen vacancies was 0.8 eV off."}}, "run_times": {"this_property": ["Our DFT code, r²SCAN single point (8 atoms, 128 k-points): 4 s on 4 vCPUs (Intel Xeon 6975P-C).", "Our DFT code, HSE06 single point with band energies (8 atoms, 75 k-points, bands at 2 k-points): 14 s on 16 vCPUs (Intel Xeon).", "Our DFT code, r²SCAN single point with band energies (8 atoms, 245 k-points, bands at 4 k-points): 10 s on 4 vCPUs (Intel Xeon).", "Our DFT code, r²SCAN DFPT Γ-point phonons, permittivity and Born charges with their ground state (8 atoms, 128 k-points, further k-points of its own for the field's response): 22 s on 4 vCPUs (AMD EPYC).", "pydefect, finite-size charge corrections, 15 runs: 2 to 5 s each on 4 vCPUs (AMD EPYC), summing to 50 s.", "Its runs, timed or not, include those on the perfect crystal, and any on an element, but not those behind its hull of competing phases."]}}